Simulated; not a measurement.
{"property": "XPS core-level shifts at a defect", "host": "bixbyite In₂O₃", "formula": "In2O3", "space_group": "Ia-3", "defect": "Na on a site of In", "symbol": "Na_In(-2)", "charge": -2, "series": ["Core-level shifts of the host's atoms around a guest on a site of In in bixbyite In₂O₃"], "method": "Every value is calculated by DFT, and not measured, in the plane-wave PAW program VASP 6.6.1. The cell has 160 sites, on a lattice from r²SCAN in our DFT code, with one mean-value k-point, a cutoff of 410 eV, a finer grid for the density than usual and the PAW files In_d, Na_pv and O. The start is the lowest state of this charge in an earlier search of many sites, shapes and spins, in r²SCAN and HSE06. Its relaxation is in the meta-GGA r²SCAN, as a closed shell. That state's bonds, charges and core levels are used to choose at most three atoms, within 5.5 Å of the defect. On that structure, r²SCAN, the screened hybrid HSE06 and the GGA PBEsol give each one's binding energy as the difference of two total energies (ΔSCF), without and with a whole core hole. Its electron leaves the cell, the valence electrons relax, and the atoms and the other core electrons are held. The hole has no spin, and there is no spin–orbit coupling. Such an energy holds a constant of the PAW file, so only its shift is given, from a reference in the same supercell. Our own code aligns each cell with the perfect one by its far atoms' core levels, and takes out the potential of a charged defect's images, as Kumagai and Oba's point charges (Phys. Rev. B 89, 195205) in the crystal's calculated static permittivity. Bader charges are from critic2, with the smooth valence density summed in the whole density's basins, so they can differ from all-electron ones. The warm-ups start from neutral atoms' density, which in a charged cell draws a harmless warning from VASP's mixer (BRMIX).", "definitions": "A positive shift is to a higher binding energy. It's that between two peaks of one sample, with one Fermi level, in the limit of few defects. A defect that moves the Fermi level also moves all the peaks together, which isn't counted. A charged defect's own potential is counted, with no screening by free carriers or by a nearby defect of the other sign. The initial-state part is from the Kohn–Sham core level in the ground state, and the screening part is the rest, which is negative where the electrons screen the hole better than at the reference. The final state is the one that an SCF with a closed shell reached, and there are no satellites, widths or intensities. Few atoms lie beside a dilute defect, so a shift doesn't show that its peak could be seen. A small v is a vacancy.", "lab_check": "This method missed its lab check, whose mark was a mean miss of 25%. On 36 shifts of a host's atom with one or two known bonds changed, r²SCAN's mean miss was 0.63 eV, or 56% of the measured shifts' mean size (59% in HSE06 and 52% in PBEsol). Of the 34 that were measured at 0.3 eV or more, it gave 33 the right sign and 1 almost no shift, but it gave the smaller shift of Si–H in silicon the wrong sign. All are lines of O, C, Si, Ge or As, so no metal's line was checked, and none was measured at a lone defect in a bulk crystal. They are of the same bond at a surface, at an interface or in a film, where its strain, screening and charge differ. Our shift was too large in 13 of the 14 where our defect was charged (mostly O–H), and too small in 15 of the 22 where it was neutral. On 6 shifts between two forms of a guest, mostly in heavily doped or implanted samples, r²SCAN's mean miss was 2.55 eV (89%), with every sign right. Most of that miss is from two shifts in SiO₂ between forms of opposite charge, which it made about 2.5 times too large.", "known_error": "In our tests in r²SCAN, a cell about twice as large moved 35 shifts at 16 charged defects by a mean 0.02 eV (1.5% of their mean size) and at most 0.08, and 12 shifts at 6 neutral ones by a mean 0.04 eV (6%) and at most 0.15, at a deep defect in silicon. A cutoff of 600 eV with harder PAW files for the light elements moved 20 shifts by a mean 0.01 eV (0.7%). Like atoms' core levels in the perfect cells differ by up to 0.04 eV, and mostly by under 0.01, so a shift of under 0.1 eV means little. Searching 47 defects again, with three times the random moves, found a state that was over 0.1 eV lower at 5 of their 154 stable charges (3%), all in oxides.", "notes": ["Na's own line isn't given, as this defect is the reference for Na's other forms in this crystal."], "lines": [{"line": "O 1s", "atom": "O2", "which": "the O whose bonds the defect changes most, or one of several such, which is on or near a site of its own, 2.3 Å from the nearest part of the defect", "neighbours_in_r²SCAN": "3 In at 2.07 to 2.16 Å and 1 Na at 2.34 Å", "Bader_charge_in_r²SCAN_e": -1.29, "against": "the line of O in the perfect crystal", "shift_eV": {"r²SCAN": -1.25, "HSE06": -1.3, "PBEsol": -1.2}, "agreement_between_methods": "The three methods agree on the sign. They span 0.10 eV, or 8% of their mean size.", "parts_in_r²SCAN_eV": {"initial_state": -1.36, "screening": 0.11}, "alignment_and_images_included_in_r²SCAN_eV": -0.66, "reference_sites_in_r²SCAN": [{"neighbours": "4 In at 2.13 to 2.23 Å", "Bader_charge_e": -1.29}]}, {"line": "In 3d", "atom": "In12", "which": "of the In at and around the defect, the one with the largest initial-state shift, which is on or near a site of its own, 3.3 Å from the nearest part of the defect", "neighbours_in_r²SCAN": "6 O at 2.12 to 2.28 Å", "Bader_charge_in_r²SCAN_e": 1.93, "against": "the line of In on the same kind of site in the perfect crystal", "shift_eV": {"r²SCAN": -0.85, "HSE06": -0.87, "PBEsol": -0.81}, "shift_from_the_mean_line_of_all_its_sites_eV": {"r²SCAN": -0.84, "HSE06": -0.86, "PBEsol": -0.8}, "agreement_between_methods": "The three methods agree on the sign. They span 0.06 eV, or 7% of their mean size.", "parts_in_r²SCAN_eV": {"initial_state": -0.86, "screening": 0.01}, "alignment_and_images_included_in_r²SCAN_eV": -0.65, "reference_sites_in_r²SCAN": [{"share": 0.25, "neighbours": "6 O at 2.18 Å", "Bader_charge_e": 1.94, "shift_from_the_mean_eV": -0.04}, {"is_this_atom's": true, "share": 0.75, "neighbours": "6 O at 2.13 to 2.23 Å", "Bader_charge_e": 1.94, "shift_from_the_mean_eV": 0.01}]}], "structure_in_r²SCAN": {"shape": "One Na lies on a 6-fold site of In, with 6 O at 2.34 Å. The site of In that holds Na is of kind 1 of 2, which has 6 O at 2.18 Å in the perfect crystal.", "largest_force_eV_per_Å": 0.02, "triplet_above_the_closed_shell_at_this_structure_and_k_point_eV": 2.25, "nearest_and_most_shifted_atoms": {"columns": "atom, x, y and z (Å from the defect's middle), Bader charge (e), and initial-state shift (eV; In 3d and O 1s) from its own site in the perfect crystal, or for one of the defect's own atoms from its reference", "rows": ["Na1 0.000 0.000 0.000 +0.86 –", "O2 -1.413 1.084 -1.522 -1.29 -1.36", "O3 1.084 -1.523 -1.412 -1.29 -1.36", "O4 -1.084 1.523 1.413 -1.29 -1.36", "O5 -1.523 -1.412 1.084 -1.29 -1.36", "O6 1.413 -1.084 1.522 -1.29 -1.36", "O7 1.523 1.413 -1.084 -1.29 -1.36", "In8 0.016 2.512 -2.179 +1.93 -0.86", "In9 2.179 -0.016 -2.512 +1.93 -0.86", "In10 -0.016 -2.512 2.179 +1.93 -0.86", "In11 -2.179 0.016 2.512 +1.93 -0.86", "In12 -2.512 2.180 -0.016 +1.93 -0.86", "In13 2.512 -2.179 0.016 +1.93 -0.86", "In14 -2.869 0.020 -2.537 +1.92 -0.68", "In15 2.537 2.869 -0.020 +1.92 -0.68", "In16 2.869 -0.020 2.537 +1.92 -0.68"]}, "primitive_cell_Å": ["5.0785 5.0785 5.0785", "5.0785 -5.0785 -5.0785", "-5.0785 5.0785 -5.0785"], "supercell_matrix": [[-1, 1, 0], [-1, -1, -2], [-1, -2, -1]], "nearest_image_Å": 14.4}, "run_times": ["r²SCAN relaxation in VASP, with core levels and a triplet's single point (160 atoms): 1,579 s on 16 vCPUs (Intel Xeon).", "r²SCAN relaxation of the perfect cell in VASP, with core levels (160 atoms): 517 s on 16 vCPUs (AMD EPYC).", "r²SCAN single point in VASP, and its Bader charges in critic2, 2 runs (160 atoms): 529 to 1,088 s each on 16 vCPUs (Intel Xeon).", "r²SCAN single points without a core hole and with each, in VASP, from a semilocal warm-up, 3 runs (160 atoms): 1,554 to 2,111 s each on 16 vCPUs (AMD EPYC, Intel Xeon).", "HSE06 single point without a core hole, in VASP, from a semilocal warm-up, 2 runs (160 atoms): 1,595 to 2,086 s each on 16 vCPUs (AMD EPYC).", "HSE06 single point with a core hole, in VASP, from a semilocal warm-up, 5 runs (160 atoms): 1,771 to 2,900 s each on 16 vCPUs (AMD EPYC, Intel Xeon).", "PBEsol single points without a core hole and with each, in VASP, from a semilocal warm-up, 3 runs (160 atoms): 456 to 1,427 s each on 16 vCPUs (AMD EPYC, Intel Xeon).", "PBEsol single point without a core hole, in VASP, from a semilocal warm-up (160 atoms): 293 s on 16 vCPUs (Intel Xeon)."]}